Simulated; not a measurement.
{"material": "amorphous SiO₂/largely crystalline HfO₂ with an oxide layer of 75% Po and 25% Lu", "family": "dipole layers between amorphous silica and largely crystalline hafnia", "design": {"dopant": "Lu", "codopant": "Po", "share": 75}, "added_cations_1e14_per_cm2": {"Lu": 1.81, "Po": 5.44}, "method": "Learned potentials made this structure. NEP89 quenched the two films, and PET-MAD relaxed them, and then, with every mass set to 25 u, melted the middle of the stack at 5000 K, held it at 3200 K for 4.5 ps, cooled it to 1400 K in 9 ps and then to 100 K, and relaxed it. r²SCAN at 500 eV (PAW, Γ point, dipole correction) then relaxed it for up to 12 steps, towards 0.12 eV/Å. Atoms tagged 0 stayed where the potentials put them, and those tagged 2 moved as one body. The undoped stacks' and crystalline oxides' values were calculated beforehand in the DFT code, with the same PAW files. A threshold shift is the vacuum step of a blank, which is the same stack with a layer of HfO₂, less this stack's.", "check_against_measurements": "This method missed its check: for six elements, differences between mean shifts were 0.32 V off, where 0.25 was allowed and predicting no change gives 0.44. That supports a large change's direction, and not its size. The other quantities are unchecked. No measured shift was compared for Lu. No measured shift was compared for Po.", "limits": "There is no silicon channel, gate metal or fixed charge, and the layer was put at the interface by hand. The potentials have no explicit long-range electrostatics. PET-MAD's energies favour large dipoles more than r²SCAN's do, so it probably exaggerates differences between layers. The slab's free faces can set its gap. The melt's height is fixed by an assumed volume for each oxide, which the added thickness mostly repeats.", "note": "This is one small glass. Its step scatters from glass to glass by 0.6 to 1.2 V, depending on the layer, so only the mean of many is a prediction. A state's shares are as the DFT code divides it among the atoms, and another division would give other shares.", "zero_of_the_shifts": "The blank only adds HfO₂ to HfO₂, which should shift nothing, yet its vacuum step lies 0.26 ± 0.05 V from that of the stack with no layer, for an unknown cause. So the zero of these shifts is unsure by about that much, and those from the blank were mostly more negative than the measured ones.", "threshold_shift_of_all_cells_V": {"mean": -0.796, "standard_error": 0.071, "cells": 125, "mean_from_the_stack_with_no_layer": -0.527}, "r2SCAN": {"vacuum_step_hafnia_less_silica_eV": 0.71, "slab_gap_eV": 1.566, "highest_filled_state_shares": {"O": 0.95, "Si": 0.0, "Hf": 0.04, "Po": 0.0, "Lu": 0.0}, "lowest_empty_state_shares": {"O": 0.46, "Si": 0.02, "Hf": 0.01, "Po": 0.51, "Lu": 0.0}, "threshold_shift_V": -2.294, "largest_force_left_eV_per_angstrom": 0.097, "dopants": {"Lu": {"effective_coordination_number": 5.62, "oxygen_bond_angstrom": 2.21, "share_of_its_oxygens_on_Si": 0.25, "share_of_its_oxygens_on_Hf": 0.83}, "Po": {"effective_coordination_number": 3.67, "oxygen_bond_angstrom": 2.084, "share_of_its_oxygens_on_Si": 0.43, "share_of_its_oxygens_on_Hf": 0.48}}, "Si_O_Si_bridges": 39, "oxygens_on_one_Si": 18, "O_O_bonds": 0}, "structure_from_the_learned_potentials": {"cell_angstrom": [10.5, 10.5, 29.0], "elements": "O O Si O O O O Si O O O Si O O O Si O Si Si O O O O O O O Si O Si Si O O O Si O O Si O Si O Si O O O O Si O O Si O Si O O O O Si O O Si O O Si Si O O Si Si O Si Si O O O Hf O Hf O Hf Hf Hf Hf Hf O O O O O Hf O O O O O O O Hf O Hf O Hf O Hf O O Hf O Hf O Hf O O O Hf O O O O Hf O O O O O Hf O Hf Hf O O O Hf O Hf O O O O Hf O Hf O O O O O O O O Po O Po Po O O Lu O O Po O O O Po O Po O Lu O", "tags": "01110110011110011111010011011001010100000110011000001100011110110000110111122212122222121112121122212221112212111122212212121121121111112222212111111111111111111111111", "positions_angstrom": [[8.967, 6.445, 8.046], [9.56, 5.579, 17.468], [2.127, 6.003, 12.212], [4.716, 6.986, 9.494], [9.405, 0.626, 7.933], [0.182, 8.334, 14.131], [9.198, 4.987, 10.171], [9.169, 3.607, 6.178], [5.308, 5.463, 5.219], [0.287, 9.748, 20.358], [8.348, 5.917, 12.462], [1.396, 7.449, 14.781], [4.423, 10.333, 15.331], [7.286, 8.563, 7.81], [1.901, 3.538, 7.459], [0.658, 5.63, 17.044], [0.767, 0.552, 9.739], [2.029, 4.322, 8.841], [9.764, 10.464, 9.362], [3.085, 9.222, 9.568], [4.008, 9.13, 7.299], [3.608, 4.712, 9.033], [6.119, 5.39, 7.651], [0.86, 5.498, 8.72], [3.095, 1.316, 10.834], [2.402, 8.231, 15.781], [3.455, 10.267, 8.295], [6.692, 4.829, 10.807], [1.553, 1.738, 10.574], [6.698, 5.622, 6.1], [3.082, 10.198, 5.137], [2.202, 10.306, 13.852], [2.336, 0.606, 7.471], [3.606, 2.164, 17.91], [7.866, 4.524, 5.752], [1.538, 3.243, 9.97], [9.377, 0.523, 6.306], [7.292, 7.122, 5.744], [1.704, 3.716, 5.857], [3.676, 7.601, 5.004], [1.979, 0.696, 5.876], [2.396, 6.962, 10.907], [7.772, 7.237, 10.136], [3.804, 6.419, 7.183], [4.608, 0.813, 8.817], [4.455, 4.762, 13.389], [8.768, 1.68, 16.92], [8.884, 2.026, 5.853], [8.414, 7.812, 8.721], [9.402, 3.874, 7.763], [4.685, 5.792, 8.375], [0.396, 0.261, 5.728], [0.691, 5.319, 12.382], [3.261, 4.858, 12.299], [2.661, 4.949, 5.294], [9.754, 5.168, 8.668], [0.123, 4.007, 5.495], [0.679, 6.172, 15.467], [7.99, 5.807, 10.907], [5.353, 2.744, 10.385], [8.834, 0.286, 10.642], [7.172, 8.71, 6.176], [6.301, 3.421, 11.498], [7.59, 2.482, 11.957], [8.358, 9.813, 5.807], [4.127, 9.036, 5.683], [3.829, 6.07, 5.601], [2.122, 2.226, 5.3], [3.65, 7.888, 10.34], [4.672, 1.28, 10.388], [5.762, 9.239, 5.51], [9.639, 8.842, 9.088], [4.98, 6.846, 16.909], [8.13, 3.89, 16.748], [3.326, 7.206, 19.726], [3.806, 9.59, 22.462], [0.304, 5.708, 23.942], [2.053, 1.753, 23.565], [5.9, 0.935, 16.036], [7.301, 4.346, 22.472], [5.691, 3.864, 19.661], [2.054, 7.005, 23.57], [9.044, 5.756, 21.99], [7.306, 8.153, 23.996], [9.042, 0.505, 21.978], [0.304, 8.151, 23.992], [6.957, 10.118, 17.069], [0.303, 4.342, 22.467], [7.327, 9.68, 20.286], [6.353, 2.996, 16.064], [2.932, 1.976, 19.337], [5.557, 8.475, 22.181], [9.429, 3.682, 15.223], [2.053, 5.755, 21.986], [7.147, 5.596, 15.608], [6.682, 8.012, 17.472], [7.301, 2.9, 23.994], [7.303, 9.592, 22.462], [9.05, 3.229, 22.178], [9.121, 5.362, 19.653], [9.053, 8.475, 22.178], [0.302, 9.59, 22.463], [7.298, 0.458, 23.936], [0.247, 4.467, 20.347], [2.411, 10.33, 15.911], [10.243, 7.031, 19.814], [9.049, 1.755, 23.564], [5.552, 3.229, 22.18], [9.144, 8.631, 19.738], [5.555, 5.757, 21.988], [9.276, 9.778, 18.071], [1.33, 2.971, 14.422], [8.892, 10.265, 15.972], [9.496, 0.259, 13.669], [3.805, 0.456, 23.935], [2.055, 3.226, 22.175], [0.304, 2.899, 23.987], [1.959, 0.268, 19.769], [5.551, 0.506, 21.976], [3.804, 8.15, 23.992], [0.512, 1.502, 18.702], [2.054, 8.476, 22.178], [7.374, 4.576, 20.431], [5.555, 7.004, 23.574], [5.217, 8.897, 18.475], [5.25, 4.817, 16.449], [5.552, 1.751, 23.565], [8.211, 8.284, 15.991], [3.89, 4.398, 20.354], [0.296, 0.458, 23.934], [5.585, 0.093, 19.714], [2.379, 7.011, 13.513], [3.382, 7.913, 18.018], [7.782, 7.285, 18.898], [4.264, 3.664, 17.815], [0.413, 0.241, 15.962], [7.3, 5.709, 23.952], [9.052, 7.006, 23.574], [3.8, 2.898, 23.994], [3.804, 4.342, 22.469], [2.051, 0.503, 21.982], [7.336, 0.569, 14.666], [3.804, 5.708, 23.944], [3.775, 10.022, 20.366], [5.487, 3.636, 12.883], [8.954, 3.46, 18.566], [4.817, 1.058, 17.832], [2.669, 1.778, 16.63], [8.286, 6.849, 14.386], [6.294, 1.998, 19.652], [7.528, 0.446, 12.351], [0.615, 9.999, 12.724], [2.423, 9.745, 17.99], [6.614, 4.738, 18.008], [0.563, 2.452, 16.444], [1.694, 6.596, 17.85], [6.872, 8.259, 13.62], [10.391, 3.5, 13.249], [4.034, 4.504, 14.904], [4.47, 8.41, 11.659], [5.568, 0.393, 11.404], [9.044, 1.397, 19.041], [1.284, 4.19, 17.341], [4.8, 8.153, 13.628], [0.764, 1.721, 12.002], [2.109, 5.495, 19.819], [5.259, 6.194, 13.364]]}, "structure_after_r2SCAN": {"cell_angstrom": [10.5, 10.5, 29.0], "elements": "O O Si O O O O Si O O O Si O O O Si O Si Si O O O O O O O Si O Si Si O O O Si O O Si O Si O Si O O O O Si O O Si O Si O O O O Si O O Si O O Si Si O O Si Si O Si Si O O O Hf O Hf O Hf Hf Hf Hf Hf O O O O O Hf O O O O O O O Hf O Hf O Hf O Hf O O Hf O Hf O Hf O O O Hf O O O O Hf O O O O O Hf O Hf Hf O O O Hf O Hf O O O O Hf O Hf O O O O O O O O Po O Po Po O O Lu O O Po O O O Po O Po O Lu O", "tags": "01110110011110011111010011011001010100000110011000001100011110110000110111122212122222121112121122212221112212111122212212121121121111112222212111111111111111111111111", "positions_angstrom": [[8.967, 6.445, 8.046], [9.562, 6.163, 17.257], [2.117, 6.238, 12.171], [4.721, 7.016, 9.458], [9.405, 0.626, 7.933], [0.227, 8.613, 13.921], [9.19, 5.017, 10.18], [9.169, 3.607, 6.178], [5.308, 5.463, 5.219], [0.212, 10.451, 20.103], [8.313, 5.984, 12.478], [1.471, 7.845, 14.623], [4.381, 10.92, 15.095], [7.286, 8.563, 7.81], [1.901, 3.538, 7.459], [0.668, 6.166, 16.892], [0.758, 0.586, 9.71], [2.031, 4.35, 8.825], [9.763, 10.459, 9.351], [3.06, 9.268, 9.545], [4.008, 9.13, 7.299], [3.606, 4.725, 9.029], [6.119, 5.39, 7.651], [0.86, 5.498, 8.72], [3.026, 1.392, 10.772], [2.451, 8.734, 15.552], [3.455, 10.267, 8.295], [6.651, 4.945, 10.734], [1.487, 1.821, 10.53], [6.698, 5.622, 6.1], [3.082, 10.198, 5.137], [2.143, 10.655, 13.638], [2.336, 0.606, 7.471], [3.592, 2.774, 17.678], [7.866, 4.524, 5.752], [1.488, 3.324, 9.952], [9.377, 0.523, 6.306], [7.292, 7.122, 5.744], [1.704, 3.716, 5.857], [3.676, 7.601, 5.004], [1.979, 0.696, 5.876], [2.376, 7.088, 10.812], [7.792, 7.293, 10.147], [3.804, 6.419, 7.183], [4.608, 0.813, 8.817], [4.409, 4.94, 13.322], [8.764, 2.27, 16.694], [8.884, 2.026, 5.853], [8.414, 7.812, 8.721], [9.402, 3.874, 7.763], [4.685, 5.792, 8.375], [0.396, 0.261, 5.728], [0.635, 5.684, 12.375], [3.207, 5.054, 12.246], [2.661, 4.949, 5.294], [9.754, 5.168, 8.668], [0.123, 4.007, 5.495], [0.759, 6.57, 15.293], [7.985, 5.863, 10.917], [5.284, 2.826, 10.325], [8.846, 0.267, 10.628], [7.172, 8.71, 6.176], [6.236, 3.539, 11.416], [7.535, 2.62, 11.822], [8.358, 9.813, 5.807], [4.127, 9.036, 5.683], [3.829, 6.07, 5.601], [2.122, 2.226, 5.3], [3.67, 7.949, 10.284], [4.608, 1.355, 10.376], [5.762, 9.239, 5.51], [9.656, 8.837, 9.051], [5.003, 7.468, 16.553], [8.11, 4.425, 16.588], [3.364, 7.81, 19.467], [3.77, 10.309, 22.222], [0.268, 6.428, 23.702], [2.017, 2.472, 23.325], [5.838, 1.522, 15.801], [7.265, 5.065, 22.232], [5.664, 4.479, 19.48], [2.018, 7.725, 23.33], [9.008, 6.475, 21.75], [7.27, 8.873, 23.756], [9.006, 1.224, 21.739], [0.268, 8.87, 23.752], [6.929, 10.71, 16.788], [0.268, 5.062, 22.227], [7.306, 10.37, 20.025], [6.365, 3.564, 15.849], [2.924, 2.588, 19.104], [5.521, 9.194, 21.941], [9.423, 4.318, 15.003], [2.017, 6.474, 21.746], [7.188, 6.12, 15.415], [6.666, 8.641, 17.257], [7.265, 3.62, 23.754], [7.267, 10.311, 22.222], [9.014, 3.948, 21.938], [9.095, 6.003, 19.448], [9.017, 9.195, 21.938], [0.267, 10.31, 22.223], [7.262, 1.178, 23.696], [0.213, 5.123, 20.107], [2.391, 10.878, 15.685], [10.224, 7.68, 19.568], [9.013, 2.474, 23.324], [5.516, 3.948, 21.94], [9.12, 9.252, 19.551], [5.519, 6.477, 21.748], [9.221, 10.378, 17.851], [1.247, 3.34, 14.232], [8.888, 10.817, 15.804], [9.403, 0.418, 13.562], [3.769, 1.175, 23.695], [2.019, 3.945, 21.935], [0.268, 3.618, 23.747], [1.938, 0.897, 19.552], [5.515, 1.225, 21.736], [3.768, 8.869, 23.752], [0.48, 2.107, 18.48], [2.018, 9.195, 21.938], [7.325, 5.262, 20.186], [5.519, 7.724, 23.335], [5.199, 9.52, 18.22], [5.255, 5.384, 16.234], [5.516, 2.471, 23.325], [8.214, 8.816, 15.73], [3.864, 5.04, 20.112], [0.26, 1.177, 23.695], [5.552, 0.738, 19.504], [2.474, 7.31, 13.4], [3.386, 8.522, 17.777], [7.75, 7.918, 18.676], [4.258, 4.269, 17.599], [0.394, 0.793, 15.746], [7.264, 6.428, 23.712], [9.016, 7.725, 23.334], [3.764, 3.617, 23.754], [3.768, 5.061, 22.229], [2.015, 1.222, 21.742], [7.263, 1.116, 14.391], [3.768, 6.427, 23.704], [3.74, 10.652, 20.117], [5.422, 3.802, 12.795], [8.904, 4.033, 18.404], [4.809, 1.673, 17.595], [2.651, 2.337, 16.414], [8.348, 7.294, 14.257], [6.312, 2.62, 19.398], [7.456, 0.613, 12.316], [0.544, 10.277, 12.58], [2.395, 10.327, 17.744], [6.596, 5.314, 17.771], [0.559, 3.0, 16.319], [1.684, 7.194, 17.625], [6.848, 8.529, 13.376], [10.276, 3.903, 13.134], [3.97, 4.722, 14.83], [4.505, 8.48, 11.576], [5.451, 0.534, 11.481], [9.031, 1.982, 18.879], [1.28, 4.732, 17.228], [4.801, 8.339, 13.531], [0.647, 1.878, 11.913], [2.094, 6.129, 19.608], [5.227, 6.385, 13.346]]}, "run_times": ["melt and quench of 2 cells with the learned potential PET-MAD, 64 runs (167 atoms): 2,198 to 5,566 s each on 4 vCPUs (AMD EPYC, Intel Xeon).", "r²SCAN relaxation, 126 runs (167 atoms): 464 to 2,508 s each on 16 vCPUs (AMD EPYC, Intel Xeon).", "HSE06 single point, 4 runs (167 atoms): 649 to 1,400 s each on 16 vCPUs (AMD EPYC, Intel Xeon)."]}